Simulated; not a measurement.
{"material": "amorphous Zn₅₆Si₃₀Sn₁₄ oxide", "nominal_atomic_percent": {"O": 59.02, "Si": 12.3, "Sn": 5.74, "Zn": 22.95}, "how_its_cells_were_made": "The learned potential PET-MAD-S 1.6 cooled 6 melts of about 100 atoms (starting temperature 3300 to 4000 K) at 72 to 89 K/ps, with its pressure corrected to DFT's, to 45% of their starting temperature, and then to 300 K in a few ps. VASP, in r²SCAN+rVV10 without spin, then relaxed each glass's atoms and volume at 0 K. Springs kept the hot anions from pairing. So fast a quench leaves more disorder than a real glass has, and the composition may really crystallise or unmix.", "cell": "Number 4 of 6. One cell's values scatter about the glass's.", "atoms_in_the_cell": {"O": 59, "Si": 12, "Sn": 6, "Zn": 23}, "structure": {"method": "A learned potential's quench, last relaxed in r²SCAN+rVV10 by our DFT code.", "cubic_cell_side_angstrom": 10.83, "positions_angstrom": {"O": [[5.81, 9.54, 2.41], [3.44, 6.21, 8.9], [2.27, 7.61, 0.02], [2.54, 5.72, 2.71], [0.8, 2.86, 1.63], [6.39, 8.38, 4.64], [8.4, 1.26, 7.53], [0.2, 2.34, 4.85], [6.53, 3.67, 0.96], [8.77, 9.88, 5.01], [0.5, 4.94, 4.74], [2.22, 6.59, 6.6], [4.96, 6.56, 6.83], [5.5, 1.87, 8.86], [10.31, 7.69, 6.58], [3.4, 8.54, 7.82], [7.05, 7.13, 1.75], [2.4, 1.38, 0.02], [6.2, 4.45, 9.17], [8.34, 2.31, 5.11], [5.97, 9.62, 7.63], [7.05, 10.17, 10.04], [4.07, 3.39, 2.02], [1.05, 9.68, 8.94], [9.99, 4.03, 6.85], [8.67, 9.66, 1.72], [2.31, 0.77, 3.17], [10.53, 3.59, 9.83], [6.18, 7.7, 9.49], [9.62, 1.01, 2.82], [9.03, 7.43, 3.79], [3.5, 4.55, 4.98], [7.63, 6.19, 6.66], [8.95, 4.29, 3.01], [9.79, 0.79, 0.2], [0.44, 1.42, 8.65], [0.61, 10.04, 4.15], [10.83, 6.07, 1.47], [1.72, 3.51, 6.64], [1.81, 5.05, 10.6], [0.85, 7.39, 3.85], [4.28, 5.94, 0.57], [4.08, 10.31, 5.02], [5.13, 1.37, 0.76], [0.89, 0.02, 6.48], [8.08, 2.71, 9.75], [4.16, 3.75, 7.5], [6.63, 3.18, 6.86], [4.06, 7.05, 4.24], [10.26, 6.55, 8.9], [2.73, 9.07, 2.59], [6.08, 2.15, 3.16], [6.4, 0.72, 5.85], [0.52, 10.14, 1.6], [3.54, 2.0, 5.52], [2.95, 0.48, 8.11], [8.3, 5.19, 10.77], [4.58, 9.81, 10.03], [6.27, 5.12, 3.72]], "Si": [[1.57, 10.2, 2.85], [2.99, 6.17, 10.44], [5.94, 9.29, 9.21], [3.54, 6.97, 7.47], [5.47, 2.62, 1.72], [3.28, 3.46, 6.16], [9.81, 10.8, 1.6], [1.33, 0.2, 8.01], [0.34, 3.68, 5.79], [5.58, 3.29, 8.11], [7.44, 1.85, 6.36], [7.32, 3.97, 10.35]], "Sn": [[4.47, 8.87, 3.76], [0.52, 1.95, 10.6], [2.23, 6.14, 4.69], [10.32, 8.55, 4.87], [10.43, 5.44, 10.47], [7.6, 8.58, 2.98]], "Zn": [[7.4, 1.01, 9.23], [4.1, 10.16, 6.96], [9.64, 0.79, 4.78], [5.03, 1.22, 4.55], [10.13, 5.86, 3.34], [3.95, 1.1, 9.74], [5.88, 10.47, 0.78], [1.67, 7.4, 1.9], [1.87, 0.99, 5.15], [7.62, 5.36, 2.09], [1.59, 4.56, 1.65], [2.73, 2.02, 1.81], [6.22, 6.37, 5.27], [5.8, 6.98, 0.38], [0.27, 8.13, 8.23], [9.44, 5.96, 7.1], [4.42, 5.1, 3.06], [7.34, 3.53, 4.02], [6.45, 6.39, 8.1], [2.79, 9.05, 9.65], [7.08, 9.69, 6.01], [9.65, 2.69, 8.25], [10.2, 2.84, 2.97]]}}, "density": {"method": "The volume that VASP's r²SCAN+rVV10 gave after the learned potential's quench.", "known_error": "It was 4% from the measured density (root mean square) in 45 oxide glasses and dense films.", "g_per_cm3": 4.57}, "thermal_conductivity": {"method": "Calculated by the harmonic theory of Allen and Feldman, in r²SCAN+rVV10 without spin, by our plane-wave PAW DFT code. That relaxed the cell's atoms again at its volume, to 0.003 eV/Å, and found its force constants by perturbation theory, at 500 eV and Γ. They were interpolated to 4×4×4 wavevectors, with the long-ranged forces of the Born charges. A mode's diffusivity sums its couplings to the others by the heat flux, and we gave that sum's delta function a Gaussian's standard deviation of 1.1 meV, which is four spacings of the lower half of the modes. The modes have Bose–Einstein statistics, and the structure is frozen at every temperature. Anharmonicity, the long free paths of sound waves, any electrons' heat and a film's interfaces are left out.", "known_error": "It usually reads low, and it failed its check on films. For about 55 bulk oxide glasses at room temperature, it gave a median 0.8 of the measured value, and 0.65 to 1.1 for eight in ten. About a quarter of those were measured as diffusivities, which we multiplied by our own heat capacities. For 19 oxide and nitride films the median was 0.8 too, but that range was 0.5 to 1.6, and it predicted the changes between one laboratory's films no better than assuming none. In–Zn and In–Ga–Zn oxides read 0.45 to 0.75, and no oxide of Hf or Zr could be checked. Other temperatures are nearly unchecked, and the cold values can be much lower still, as Si₃N₄'s was at 100 K.", "cautions": ["Some of these results are doubtful; see the notes after them."], "at_300_k_w_per_m_k": 0.665, "along_x_y_and_z_at_300_k_w_per_m_k": [0.686, 0.625, 0.685], "by_temperature_w_per_m_k": {"100 K": 0.406, "150 K": 0.515, "200 K": 0.585, "250 K": 0.632, "300 K": 0.665, "400 K": 0.709, "500 K": 0.734, "600 K": 0.75}, "notes_on_the_results": {"cautions": ["In this cell, some interpolated modes away from Γ are imaginary, and are left out."]}}, "dielectric_response": {"method": "Perturbation theory in r²SCAN+rVV10 by our DFT code, on a shifted 2×2×2 mesh, with the ions' part from the harmonic modes at Γ. One soft mode can dominate that part in a cell.", "known_error": "These weren't themselves checked against measurements. In 356 oxide cells both constants were a median 2% above those of a method in VASP, whose static constant erred by about 25% against measured oxides. That one was 1.6 to 1.8 times too high for five of nine films with much La or Zr, and only 0.4 to 0.6 of the four highest measured constants, those of Nb₂O₅, SrTa₂O₆, LaLuO₃ and a bismuth borate.", "electronic_dielectric_constant": 3.27, "static_dielectric_constant": 10.1, "mean_born_charges_e": {"O": -1.86, "Si": 3.19, "Sn": 3.75, "Zn": 2.13}}, "run_times": ["r²SCAN+rVV10 relaxation, perturbation theory with a field and Allen–Feldman sums in our DFT code (100 atoms): 515 s on 16 vCPUs (AMD EPYC)."]}